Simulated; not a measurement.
{"formula": "SnSeS", "space_group": "P3m1", "property": "Mössbauer parameters", "of": {"nucleus": "119Sn"}, "method": {"name": "r²SCAN+rVV10", "program": "dft", "known_error": "In our tests its isomer shifts missed 27 measured ones by 0.12 mm/s on average, and its splittings were typically a quarter off, and too large for tin(II)."}, "notes": ["The parameters are for atoms at rest. Velocities are for the γ ray of 23.87 keV. The splitting has the sign of eQVzz, for the excited level's tabulated quadrupole moment Q of −132 mb (Stone, IAEA, INDC(NDS)-0833, 2021).", "The isomer shift is against CaSnO₃ or SnO₂, from the density at the nucleus by a straight line that is fitted to the measured shifts of 27 sites. How well it ranks similar crystals hasn't been tested.", "Spin–orbit coupling is left out, which can move the gradients at and beside Sn. In our tests it moved some heavy elements' by next to nothing, and Bi's in Bi₂Se₃ by over half.", "The remaining notes are on the crystal's structure and ground state.", "The gap in r²SCAN+rVV10 is typically 20 to 30% too narrow, by our tests.", "With spin–orbit coupling a gap in r²SCAN+rVV10 is usually too narrow, so it needn't be nearer the real one than the gap without."], "structure": {"cell": {"a": 3.744, "c": 6.097}, "sites": [["Sn", "1a", 0, 0, 0], ["Se", "1b", "1/3", "2/3", 0.2611], ["S", "1c", "2/3", "1/3", 0.7624]], "relaxed_in": "r²SCAN+rVV10", "starting_structure": "a calculated one from the Materials Project"}, "values": {"sites": {"Sn": {"isomer_shift_mm_per_s": 1.23, "quadrupole_splitting_mm_per_s": -0.06, "Vzz_1e21_V_per_m2": 0.71, "asymmetry": 0, "Vzz_axis": "along c"}}}, "ground_state": {"method": "r²SCAN+rVV10", "program": "dft", "energy_above_hull_meV_per_atom": 14, "magnetic_order": "none"}, "notes_on_the_results": {"notes": ["By Löwdin's projections, Sn's valence shell holds 1.22 s and 2.04 p electrons, of which the p orbital along the axis of Vzz holds 0.67 electrons, and the two across it 0.68 each on average. These counts move charge from anions to cations, so they compare only between sites with like neighbours, and to about 0.03 electron. In our tests an imbalance of under 0.2 electron followed the gradient poorly. In a few test crystals an s electron was worth about +3.6 mm/s of shift, and a p electron −0.4.", "The remaining notes are on the crystal's structure and ground state.", "Another structure of this formula, one from OQMD in space group Pmn2_1, lies 9 meV per atom below the crystal."]}, "run_times": {"this_property": ["r²SCAN+rVV10 single point with electric field gradients (3 atoms, 600 k-points): 8 s on 4 vCPUs (AMD EPYC).", "r²SCAN+rVV10 single point (3 atoms, 600 k-points): 7 s on 4 vCPUs (AMD EPYC).", "Together these used 60 vCPU-seconds."]}}